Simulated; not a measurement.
{"formula": "FeTi3Te6", "space_group": "R-3", "property": "relaxed structure and formation energy", "method": {"name": "r²SCAN", "program": "dft", "known_error": "On magnetic metals in our tests, it missed measured formation enthalpies by 0.08 eV per atom and volumes by 2% on average. Its competing phases and elements may have used any of our builds. Put on one zero, their energies agreed within 0.13 meV per atom in nine of ten, but about one magnetic run in fifty ended in another state."}, "notes": ["A learned potential took the relaxation's first steps, and DFT finished it. No distortion of lower symmetry was looked for, except any that an order of spins or orbitals brings, so the crystal may be unstable against one.", "The values with spin–orbit coupling rest on a further run, with no atom moved and the spins started along c. All the others leave it out.", "The hull is built from a list of measured and predicted phases of these elements, in the same method. Most of those were relaxed by a learned potential and then loosely by DFT, which in a few left the potential's cell as it was.", "In our tests the cohesive energies of 22 transition metals missed by 0.4 eV per atom on average, and a compound carries its elements' errors in proportion.", "The states at the Fermi level are averaged over about 0.1 eV.", "A label such as Ti1 counts that element's sites, in the structure's order.", "Our list of phases has no other structure of this formula, so none was compared.", "r²SCAN can give a metal moments that are too large, or that the real one lacks, and can choose the wrong order.", "r²SCAN puts the magnetic metals Cr, Fe and Co too low in energy beside many of their compounds, so this crystal's energy above the hull may be too high."], "values": {"formation_energy_eV_per_atom": -0.682, "energy_above_hull_meV_per_atom": 62, "cohesive_energy_eV_per_atom": 3.92, "band_gap_eV": 0.0, "states_at_fermi_level_per_eV_per_atom": 0.37, "unenhanced_sommerfeld_coefficient_mJ_per_K2_per_mol_of_atoms": 0.86, "density_g_per_cm3": 6.32, "volume_Å3_per_atom": 25.34, "magnetic_order": "ferrimagnetic", "kind_of_order_is_decided_in_this_method": true, "net_moment_μB_per_formula_unit": 1.97, "formation_energy_with_spin_orbit_eV_per_atom": -0.676, "band_gap_with_spin_orbit_eV": 0.0, "states_at_fermi_level_with_spin_orbit_per_eV_per_atom": 0.4, "dimensions_of_bonding": 3, "is_polar": false, "nearest_neighbours_Å": {"Fe–Te": 2.78, "Ti–Te": 2.78}, "neighbours": {"Fe": "6 Te at 2.78 Å and 2 Ti at 3.07 Å [FeTe₆ octahedron]", "Ti1": "6 Te at 2.78 Å [TiTe₆ octahedron]", "Ti2": "6 Te (3 at 2.78 and 3 at 2.83 Å) and 1 Fe at 3.07 Å [TiTe₆ octahedron, angles 86 to 92°]", "Te": "1 Fe at 2.78 Å and 3 Ti (2 at 2.78 and 1 at 2.83 Å)"}, "shortest_distances_of_other_pairs_Å": {"Ti–Ti": 3.92}, "lowest_mixture_of_other_formulas": [{"formula": "TiTe2", "space_group": "P-3m1", "share_of_atoms": 0.9, "formation_energy_eV_per_atom": -0.826, "structure_is_from": "the Materials Project"}, {"formula": "Fe", "share_of_atoms": 0.1}], "energy_above_that_mixture_meV_per_atom": 62}, "structure": {"cell": {"a": 6.788, "c": 19.05}, "sites": [["Fe", "3a", 0, 0, 0], ["Ti", "3b", 0, 0, 0.5], ["Ti", "6c", 0, 0, 0.1613], ["Te", "18f", 0.0022, 0.342, 0.9195]], "relaxed_in": "r²SCAN", "before_relaxation": {"source": "a guess, made by putting other elements into a known structure and scaling its cell", "space_group": "R-3", "cell": {"a": 6.545, "c": 18.9}, "sites": [["Fe", "3a", 0, 0, 0], ["Ti", "3b", 0, 0, 0.5], ["Ti", "6c", 0, 0, 0.1637], ["Te", "18f", 0.0009, 0.3393, 0.9199]]}}, "notes_on_the_results": {"notes": ["Through its 6 Te, Fe shares faces with 2 Ti, and corners with 12 Ti. Through its 6 Te, Ti1 shares edges with 6 Ti, and corners with 6 Fe. Through its 6 Te, Ti2 shares a face with 1 Fe, edges with 6 Ti, and corners with 3 Fe.", "The formation energy is relative to ferromagnetic bcc Fe, ω-Ti (lower in r²SCAN than its usual form) and trigonal Te."]}, "run_times": {"relaxation_and_ground_state": ["The learned potential PET-OMat, first guess at the structure, which DFT may not use (10 atoms): 13 s on 4 vCPUs (AMD EPYC).", "r²SCAN single point (10 atoms, 50 k-points, spin-polarised): 3.0 min on 4 vCPUs (AMD EPYC).", "r²SCAN single point, 2 runs (spin-polarised, light settings): 14 s (10 atoms, 200 k-points) and 28 s (20 atoms, 100 k-points) on 16 vCPUs (AMD EPYC).", "r²SCAN relaxation, 3 runs (spin-polarised): from 18 s (10 atoms, 196 k-points, 6 steps) to 4.5 min (40 atoms, 50 k-points, 6 steps) on 16 vCPUs (AMD EPYC), summing to 9.1 min.", "r²SCAN single point, 2 runs (10 atoms, light settings): 13 s (200 k-points) and 19 s (98 k-points, spin-polarised) on 4 vCPUs (AMD EPYC).", "r²SCAN single point, 10 runs (spin-polarised): from 7 s (10 atoms, 200 k-points, light settings) to 4.3 min (20 atoms, 192 k-points) on 16 vCPUs (AMD EPYC), summing to 14 min.", "r²SCAN single point with band energies (10 atoms, 432 k-points, bands at 138 k-points, spin-polarised): 35 s on 16 vCPUs (AMD EPYC).", "r²SCAN single point with density of states (10 atoms, 98 k-points, 784-point k-mesh for the density of states, spin-polarised): 17 s on 16 vCPUs (AMD EPYC).", "r²SCAN+SOC single point with density of states (10 atoms, 98 k-points, 784-point k-mesh for the density of states): 51 s on 16 vCPUs (AMD EPYC).", "Together these used 7.0 vCPU-hours."]}}